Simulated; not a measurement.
{"formula": "Tl2CrU2S6", "space_group": "C2/m", "property": "Bader charges", "method": {"name": "r²SCAN+rVV10, with Bader's analysis of the density", "program": "our DFT code", "known_error": "In our tests on over 100 crystals, our DFT code's and VASP's mean charges of an element differed by 0.01 e in the median, and by about 0.3 e at most, in perchlorates, where our DFT code's match a calculation with all the electrons."}, "notes": ["A Bader charge is not an oxidation state: in a salt it's usually smaller, and in an alloy it also counts how the atoms share the space.", "Our own script averages the atoms' charges, and gives any maximum of the density on a bond between two like atoms of a non-metal or metalloid to those atoms.", "Electrons between the atoms, as in an electride, count as an atom's unless the density has a maximum there.", "The values leave out spin–orbit coupling.", "The remaining notes are on the crystal's structure and ground state.", "A partly filled 5f shell has several states in r²SCAN, and a calculation can end in one that is up to 0.1 eV per atom above the lowest, with another gap and another ranking of the magnetic orders.", "The ground state's moments on uranium are the spins alone, without the orbital moments that spin–orbit coupling brings. The real moments on uranium, and their order, may be quite different, or they may vanish.", "r²SCAN puts the filled 5f levels of uranium too high and the empty ones too low, which can close a gap, and then makes its magnetic order unreliable.", "Without a U, r²SCAN+rVV10 can turn an insulating sulfide or selenide with moments into a metal, as r²SCAN did GaV₄S₈ in our tests, though most such metals had no gap in HSE06 either.", "r²SCAN+rVV10 can give a metal moments that are too large, or that the real one lacks, and can choose the wrong order."], "caution": "The crystal's structure or ground state is in some doubt; see the notes after the results.", "structure": {"cell": {"a": 6.677, "b": 11.627, "c": 7.815, "beta": 107.29}, "sites": [["Tl", "4g", 0, 0.1727, 0], ["Cr", "2c", 0, 0, 0.5], ["U", "4h", 0, 0.3359, 0.5], ["S", "4i", 0.2351, 0, 0.307], ["S", "8j", 0.2191, 0.1541, 0.6917]], "relaxed_in": "r²SCAN+rVV10", "starting_structure": "a calculated one from the Alexandria database"}, "values": {"mean_charges_e": {"Tl": 0.62, "Cr": 1.39, "U": 2.02, "S": -1.11}, "mean_basin_volumes_Å3": {"Tl": 31.1, "Cr": 10.5, "U": 20.1, "S": 28.4}}, "ground_state": {"method": "r²SCAN+rVV10", "program": "our DFT code", "energy_above_hull_meV_per_atom": 99, "magnetic_order": "ferromagnetic", "kind_of_order_is_decided_in_this_method": false}, "notes_on_the_results": {"notes": ["The basins leave out 2% of the cell, where the density is under 0.001 electrons per bohr³.", "The remaining notes are on the crystal's structure and ground state.", "The magnetic order is undecided, since the lowest states are too close to rank with confidence.", "Spin–orbit coupling takes the ground state's density of states at the Fermi level from 0.26 to 0.48 per eV per atom."]}, "run_times": {"this_property": ["Our DFT code, r²SCAN+rVV10 single point with Bader charges (11 atoms, 8×8×8 k-mesh, spin-polarised): 2.1 min on 16 vCPUs (AMD EPYC)."]}}